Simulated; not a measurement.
{"formula": "MnTi(BO3)2", "space_group": "R-3", "property": "magnetic ordering temperature, exchange couplings and magnons", "method": {"name": "r²SCAN+U (U = 1.7 eV on Mn and 1.4 eV on Ti) fit to collinear orders' energies, with a classical Monte Carlo", "program": "The DFT code and UppASD 6.0.2", "known_error": "On oxides and fluorides with a U it was mostly too low, and came within a quarter of the measured ordering temperature for 7 of 9 in our first test but only 1 of 11 in a second, where it gave 0.1 to 2 times the measured one, and it was far too high for a ferromagnetic iodide."}, "notes": ["These values belong to the calculated collinear order, which may well not be the real one, and another order would have others.", "The couplings are from the energies of collinear orders, with the relaxed crystal held. 18 runs were made, in cells of up to 40 atoms. The k-meshes have 24 to 50 points.", "The Curie–Weiss temperature is much rougher than an ordering temperature, and can have the wrong sign where couplings compete.", "A coupling's neighbours are the number of such pairs that an atom of its first site has, on average.", "With the same couplings, quantum spins S would have mean-field and Curie–Weiss temperatures (S + 1)/S times as large as these classical ones.", "With a U the couplings and magnons may still be too strong. Classical spins order too low, which can hide that in the temperature.", "The remaining notes are on the crystal's structure and ground state.", "In our tests on oxides of divalent Mn or Ni, the gap in r²SCAN with a U was mostly too narrow, by up to 1.8 eV.", "r²SCAN+U can choose the wrong magnetic order, or give one to a crystal that really has none."], "caution": "Some of these results are doubtful; see the notes after them.", "structure": {"cell": {"a": 4.715, "c": 14.923}, "sites": [["Mn", "3a", 0, 0, 0], ["Ti", "3b", 0, 0, 0.5], ["B", "6c", 0, 0, 0.2437], ["O", "18f", 0.027, 0.3044, 0.2444]], "relaxed_in": "r²SCAN+U (U = 1.7 eV on Mn and 1.4 eV on Ti)", "starting_structure": "a calculated one from the Open Quantum Materials Database"}, "values": {"neel_temperature_K": null, "mean_field_temperature_K": null, "curie_weiss_temperature_K": -1.8, "model_keeps_the_order": null, "magnon_bandwidth_meV": null, "mean_spins_with_what_they_induce_μB": {"Mn": 5.0}, "chief_couplings": [{"pair": "Mn–Mn", "distance_Å": 4.71, "neighbours": 6, "spins": "67% opposed", "J_meV": -0.07}, {"pair": "Mn–Mn", "distance_Å": 5.67, "neighbours": 6, "spins": "33% opposed", "J_meV": 0.03}, {"pair": "Mn–Mn", "distance_Å": 7.37, "neighbours": 6, "spins": "opposed", "J_meV": -0.03}, {"pair": "Mn–Mn", "distance_Å": 8.75, "neighbours": 6, "spins": "33% opposed", "J_meV": -0.03}, {"pair": "Mn–Mn", "distance_Å": 8.75, "neighbours": 6, "spins": "33% opposed", "J_meV": 0.01}]}, "ground_state": {"method": "r²SCAN+U", "program": "dft", "energy_above_hull_meV_per_atom": 4, "magnetic_order": "antiferromagnetic", "kind_of_order_is_decided_in_this_method": false}, "notes_on_the_results": {"notes": ["Some of its fitted couplings may be false, so none of these values can be relied on.", "They are fitted to E = −Σ J e·e over pairs of unit vectors, so a positive J favours parallel spins. There are 6 couplings, out to 8.8 Å, which take in those of longer bonds. Of the couplings, 1 is too small to tell from none, and taken as none. The fit misses the energies by 0.01 meV per spin, where those energies span 0.42 meV per spin.", "All of one atom's couplings add up to: Mn +0.35 meV. In such a sum each counts as positive where it favours this order. In the model, parallel spins lie 0.41 meV per spin above this order, with the structure held.", "Cooled in UppASD, the model ends in a spiral or canted state, 0.01 meV per spin below this order. That gain is 4.8% of the cooled state's energy. In that state the Mn–Mn pairs at 4.71 Å that are parallel in this order have a mean cosine of −0.99, and the Mn–Mn pairs at 4.71 Å that are opposed in this order have a mean cosine of −0.04. The gain is under twice what the fit misses its own energies by, so it doesn't show which state is really lower.", "In a classical Monte Carlo (UppASD) the cooled state orders at 0.68 K, against 1.4 K in mean field. Since that state isn't the collinear order that was calculated, neither of its temperatures is given as a value.", "The fit has strong couplings of opposite signs at about 8.8 Å. They may stand in for a longer bond that it lacks, in which case its ordering temperature and magnons may be far off.", "The remaining notes are on the crystal's structure and ground state.", "The magnetic order is undecided, since the lowest states are too close to rank with confidence.", "The gap depends on the order: in r²SCAN+U and on the same k-points, another state, with a net moment of 5.0 μB per formula unit, has a gap that is 0.14 eV narrower."]}, "run_times": {"this_property": ["r²SCAN+U single point, 16 runs (spin-polarised): from 9 s (20 atoms, 48 k-points) to 23 s (40 atoms, 30 k-points) on 16 vCPUs (AMD EPYC), summing to 3.5 min.", "r²SCAN+U single point, 2 runs (20 atoms, 50 k-points, spin-polarised): 13 to 18 s each on 4 vCPUs.", "UppASD, classical Heisenberg Monte Carlo temperature scan with the model's ground state (2 spins and 30 couplings per cell, supercells of some thousands of spins): 67 s on 16 vCPUs (Intel Xeon).", "Together these used 76 vCPU-minutes."]}}